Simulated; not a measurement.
{"formula": "Pd3V2S8", "space_group": "P-3m1", "property": "lattice thermal conductivity", "of": {"temperature_K": 600}, "method": {"name": "the phonons' Boltzmann equation with three-phonon, four-phonon and isotope scattering, and wave-like tunnelling between branches, on forces from r²SCAN+rVV10", "program": "The DFT code, phono3py 4.13 and FourPhonon 1.3, with our own scripts for the force constants", "known_error": "In our test of r²SCAN+rVV10 near 300 K on 14 crystals of layers or chains, and none of molecules, it was typically a factor of 1.4 from the measured value, and mostly too high."}, "notes": ["The crystal is taken as perfectly ordered, and any mixing of its elements on one kind of site, as in a solid solution, would usually lower the conductivity, and greatly if their masses differ widely.", "The conductivity is a mean over directions, for the perfect lattice as it is at 0 K, whether or not that survives to this temperature.", "The force constants were fitted to the forces in 88 randomly displaced supercells, with Born charges found by perturbation theory with r²SCAN.", "Across weak bonds the value is the least sure: in three layered crystals, other random supercells moved it by 11 to 24%, and the ratio of the best direction to the worst by up to 37%.", "The strongest bonds set the cubic forces' share, which says little of a loosely held atom.", "The carriers' medians are weighted by the heat that each mode carries, and that of the free path needn't be the product of the other two. These medians follow whichever modes still carry the heat, so more scattering can raise them.", "Branches are counted from the lowest at each wavevector.", "The phonons' mesh has 729 wavevectors, and a listed mode's share of the heat is that of all its equivalent wavevectors together. The modes nearest Γ also stand for the longer waves that the mesh misses, so their shares, and those of the lowest frequencies, depend on the mesh. The four-phonon rates are sampled at random, so the lifetime and share of a mode that is scattered mostly that way can be far off.", "Tunnelling between branches is in the conductivity, and is left out of the shares of the heat and of the medians.", "An element's sites are numbered in the order in which the structure lists them.", "Wavevectors q are in the reciprocal axes of the conventional cell."], "caution": "The crystal's structure or ground state is in some doubt; see the notes after the results.", "values": {"conductivity_W_per_m_K": 1.3, "conductivity_by_axis_W_per_m_K": {"a": 1.4, "b": 1.4, "c": 0.97}, "isotopically_pure_conductivity_W_per_m_K": 1.3, "conductivity_in_100_nm_grains_W_per_m_K": 0.98, "conductivity_by_axis_within_one_100_nm_grain_W_per_m_K": {"a": 1.1, "b": 1.1, "c": 0.72}, "frequency_below_which_heat_is_carried_in_100_nm_grains_cm-1": {"50%": 35, "90%": 121}, "percent_of_heat_by_the_lowest_three_branches_in_100_nm_grains": 75, "lattice_thermal_diffusivity_mm2_per_s": 0.7, "isochoric_heat_capacity_MJ_per_m3_K": 1.8, "heat_carriers": {"median_free_path_nm": 21, "median_speed_km_per_s": 1.6, "median_lifetime_ps": 11, "percent_of_heat_capacity_that_carries_half_the_heat": 1.0}, "frequency_below_which_heat_is_carried_cm-1": {"50%": 29, "90%": 102}, "percent_of_heat_by_frequency_cm-1": {"0 to 20": 30, "20 to 40": 38, "40 to 60": 12, "60 to 80": 3, "80 to 100": 5, "100 to 120": 3, "120 to 140": 1, "140 to 160": 0, "160 to 180": 4, "over 180": 2}, "percent_of_heat_by_branch": {"1": 24, "2": 32, "3": 24, "4": 1, "5": 1, "6": 1, "7 to 39": 16}, "modes_that_carry_the_most_heat": [{"branch": 3, "at": "q = (1/9, 0, 0)", "equivalent_wavevectors": 6, "frequency_cm-1": 18, "speed_km_per_s": 3.0, "lifetime_ps": 41, "percent_of_heat": 6.6}, {"branch": 2, "at": "q = (1/9, 0, 0)", "equivalent_wavevectors": 6, "frequency_cm-1": 10, "speed_km_per_s": 1.8, "lifetime_ps": 70, "percent_of_heat": 3.9}, {"branch": 1, "at": "q = (1/9, 0, 0)", "equivalent_wavevectors": 6, "frequency_cm-1": 9, "speed_km_per_s": 1.6, "lifetime_ps": 56, "percent_of_heat": 2.5}, {"branch": 2, "at": "q = (0, 1/9, 1/9)", "equivalent_wavevectors": 6, "frequency_cm-1": 15, "speed_km_per_s": 1.8, "lifetime_ps": 42, "percent_of_heat": 2.2}, {"branch": 3, "at": "q = (1/9, 0, 1/9)", "equivalent_wavevectors": 6, "frequency_cm-1": 25, "speed_km_per_s": 2.9, "lifetime_ps": 15, "percent_of_heat": 2.0}, {"branch": 2, "at": "q = (1/9, 0, 1/9)", "equivalent_wavevectors": 6, "frequency_cm-1": 14, "speed_km_per_s": 1.8, "lifetime_ps": 39, "percent_of_heat": 1.9}, {"branch": 3, "at": "q = (0, 1/9, 1/9)", "equivalent_wavevectors": 6, "frequency_cm-1": 24, "speed_km_per_s": 2.7, "lifetime_ps": 15, "percent_of_heat": 1.8}, {"branch": 2, "at": "q = (1/9, 1/9, 1/9)", "equivalent_wavevectors": 12, "frequency_cm-1": 20, "speed_km_per_s": 1.9, "lifetime_ps": 19, "percent_of_heat": 1.8}], "heat_capacity_weighted_anharmonic_linewidth_percent_of_frequency": 2.3, "that_linewidth_without_four_phonon_scattering_percent": 1.3, "cubic_forces_at_classical_thermal_displacements_percent_of_harmonic": 25, "four_phonon_percent_of_heat_carrying_phonons_scattering": 16, "tunnelling_percent_of_conductivity": 8}, "structure": {"cell": {"a": 7.235, "c": 6.352}, "sites": [["Pd", "3e", 0.5, 0, 0], ["V", "2d", "1/3", "2/3", 0.3119], ["S", "2d", "1/3", "2/3", 0.6331], ["S", "6i", 0.1716, 0.8284, 0.1852]], "relaxed_in": "r²SCAN+rVV10", "starting_structure": "a calculated one from the Open Quantum Materials Database"}, "ground_state": {"method": "r²SCAN+rVV10", "program": "dft", "energy_above_hull_meV_per_atom": 53, "magnetic_order": "none"}, "notes_on_the_results": {"notes": ["The conductivity would be 20% higher without four-phonon scattering, and 1% lower in the relaxation-time approximation.", "Our own correction for the longest sound waves, which phono3py's mesh samples poorly, gives 11% of the conductivity.", "The grains' walls are taken to scatter every phonon. The conductivity in grains includes 0.10 W/(m K) of tunnelling, which was calculated again with the walls' scattering added to the modes' widths. The values by axis within one grain include tunnelling.", "Tunnelling isn't calculated again for the mean values without four-phonon scattering and with one isotope of each element, but is held at 0.10 W/(m K).", "By the fitted force constants, the lowest optical mode at Γ is 77 cm⁻¹, with 68% of its kinetic energy on Pd and 29% on S (17% on S1 and 12% on S2); and the lowest mode of the waves that double the cell, at A, is 33 cm⁻¹, moving the atoms mostly perpendicular to c, with 64% of its kinetic energy on Pd and 27% on S (27% on S2). Under 40 cm⁻¹ the fit can be off by tens of cm⁻¹, and can hide a weak instability. A mode can be low because its atoms are heavy, so these shares needn't show which atom is held most loosely.", "A separate calculation of its harmonic spectrum, by frozen waves, found no imaginary mode at its own wavevectors.", "The remaining notes are on the crystal's structure and ground state.", "At its size, the gap in r²SCAN+rVV10 is typically 20 to 40% too narrow, by our tests, and can be under half the real one."]}, "run_times": {"this_property": ["Drawing of randomly displaced supercells: 2 s on 4 vCPUs (AMD EPYC).", "r²SCAN+rVV10 single point, 92 runs: from 6 s (39 atoms, 9 k-points) to 34 s (65 atoms, 12 k-points) on 16 vCPUs, summing to 25 min.", "r²SCAN DFPT permittivity and Born charges with their ground state (13 atoms, 5×5×5 k-mesh, further k-points of its own for the field's response): 22 s on 16 vCPUs (AMD EPYC).", "phono3py and FourPhonon, phonon Boltzmann transport with three-phonon scattering and randomly sampled four-phonon processes, after a fit of force constants to given forces (13 atoms, 729 three-phonon q-points): 4.0 min on 16 vCPUs (AMD EPYC).", "Together these used 7.7 vCPU-hours."]}}